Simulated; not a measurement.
{"series": "Ions by the loss of vinyl from Al(vinyl)X2, in the gas", "what_changes": "the ligand X", "about": "These values are gathered from the members' own records, and the series may have further members that aren't given here. A pair of members is compared in the methods that have both. The methods disagree on it if two put it in opposite orders, each by more than any stated margin, and it's otherwise too close to tell if one is within that margin. Signs are counted likewise. A percentage is null where the mean size is within the margin. Agreement between methods doesn't show that they're right.", "quantities": [{"quantity": "the threshold at 0 K of dissociative attachment, with the electron on what is lost, in eV", "methods_and_checks": ["A threshold is the least energy that an electron has to bring for the parts at rest, with no barrier or resonance calculated, and a negative one means that the step gives out energy. Single points in PySCF, in a triple-zeta basis with diffuse functions (quadruple zeta for CCSD(T)), on ωB97X-D3(BJ) structures, with a shared spin–orbit shift and, unless the value is vertical, zero-point energy. A member may never have been made. Each ion has the lowest form that any start reached. Other isomers weren't searched for, and may lie lower. Thresholds of attachment aren't checked against measurements."], "members": [{"member": "e⁻ + AlH2(vinyl) → AlH2 + C2H3⁻ (X = H)", "ωB97M-V": 3.27, "PBE0-D3(BJ)": 3.2, "r²SCAN-D4": 3.13, "B2GP-PLYP-D3(BJ)": 3.28, "CCSD(T)": 3.23}, {"member": "e⁻ + AlMe2(vinyl) → AlMe2 + C2H3⁻ (X = Me)", "ωB97M-V": 3.31, "PBE0-D3(BJ)": 3.22, "r²SCAN-D4": 3.16, "B2GP-PLYP-D3(BJ)": 3.3, "CCSD(T)": 3.28}, {"member": "e⁻ + Al(vinyl)Cl2 → AlCl2 + C2H3⁻ (X = Cl)", "ωB97M-V": 3.3, "PBE0-D3(BJ)": 3.24, "r²SCAN-D4": 3.16, "B2GP-PLYP-D3(BJ)": 3.32, "CCSD(T)": 3.28}], "agreement": {"margin": 0.05, "all methods": {"on_each_member's_sign": {"agree": 3, "disagree": 0}, "on_each_pair's_order": {"agree": 0, "disagree": 0, "too_close_to_tell": 3}}, "PBE0-D3(BJ) against ωB97M-V": {"on_each_member's_sign": {"agree": 3, "disagree": 0}, "on_each_pair's_order": {"agree": 0, "disagree": 0, "too_close_to_tell": 3}, "mean_difference": -0.0733, "mean_absolute_difference_as_percent_of_the_mean_size": 2.2, "mean_absolute_difference_in_changes_between_members_as_percent_of_their_mean_size": null}, "r²SCAN-D4 against ωB97M-V": {"on_each_member's_sign": {"agree": 3, "disagree": 0}, "on_each_pair's_order": {"agree": 0, "disagree": 0, "too_close_to_tell": 3}, "mean_difference": -0.143, "mean_absolute_difference_as_percent_of_the_mean_size": 4.4, "mean_absolute_difference_in_changes_between_members_as_percent_of_their_mean_size": null}, "B2GP-PLYP-D3(BJ) against ωB97M-V": {"on_each_member's_sign": {"agree": 3, "disagree": 0}, "on_each_pair's_order": {"agree": 0, "disagree": 0, "too_close_to_tell": 3}, "mean_difference": 0.00667, "mean_absolute_difference_as_percent_of_the_mean_size": 0.4, "mean_absolute_difference_in_changes_between_members_as_percent_of_their_mean_size": null}, "CCSD(T) against ωB97M-V": {"on_each_member's_sign": {"agree": 3, "disagree": 0}, "on_each_pair's_order": {"agree": 0, "disagree": 0, "too_close_to_tell": 3}, "mean_difference": -0.03, "mean_absolute_difference_as_percent_of_the_mean_size": 0.9, "mean_absolute_difference_in_changes_between_members_as_percent_of_their_mean_size": null}}}, {"quantity": "the threshold at 0 K of dissociative ionisation, in eV", "methods_and_checks": ["A threshold is the least energy that an electron has to bring for the parts at rest, with no barrier or resonance calculated, and a negative one means that the step gives out energy. Single points in PySCF, in a triple-zeta basis with diffuse functions (quadruple zeta for CCSD(T)), on ωB97X-D3(BJ) structures, with a shared spin–orbit shift and, unless the value is vertical, zero-point energy. A member may never have been made. Each ion has the lowest form that any start reached. Other isomers weren't searched for, and may lie lower. The check that follows covers only the members that are marked as within it. On 16 measured thresholds of dissociative ionisation (of halomethanes, three hydrides and three carbonyls), ωB97M-V is off by a mean of 0.25 eV (2.1%), which passes the limit of 3% that was set beforehand, as do its trends."], "members": [{"member": "e⁻ + AlH2(vinyl) → AlH2⁺ + C2H3 + 2 e⁻ (X = H)", "ωB97M-V": 10.94, "PBE0-D3(BJ)": 10.93, "r²SCAN-D4": 10.87, "B2GP-PLYP-D3(BJ)": 10.94, "CCSD(T)": 11.0}, {"member": "e⁻ + AlMe2(vinyl) → AlMe2⁺ + C2H3 + 2 e⁻ (X = Me)", "ωB97M-V": 10.01, "PBE0-D3(BJ)": 9.94, "r²SCAN-D4": 9.88, "B2GP-PLYP-D3(BJ)": 10.0, "CCSD(T)": 10.12}, {"member": "e⁻ + Al(vinyl)Cl2 → AlCl2⁺ + C2H3 + 2 e⁻ (X = Cl)", "ωB97M-V": 11.74, "PBE0-D3(BJ)": 11.7, "r²SCAN-D4": 11.58, "B2GP-PLYP-D3(BJ)": 11.73, "CCSD(T)": 11.77}], "agreement": {"margin": 0.05, "all methods": {"on_each_member's_sign": {"agree": 3, "disagree": 0}, "on_each_pair's_order": {"agree": 3, "disagree": 0}}, "PBE0-D3(BJ) against ωB97M-V": {"on_each_member's_sign": {"agree": 3, "disagree": 0}, "on_each_pair's_order": {"agree": 3, "disagree": 0}, "mean_difference": -0.04, "mean_absolute_difference_as_percent_of_the_mean_size": 0.4, "mean_absolute_difference_in_changes_between_members_as_percent_of_their_mean_size": 3.5}, "r²SCAN-D4 against ωB97M-V": {"on_each_member's_sign": {"agree": 3, "disagree": 0}, "on_each_pair's_order": {"agree": 3, "disagree": 0}, "mean_difference": -0.12, "mean_absolute_difference_as_percent_of_the_mean_size": 1.1, "mean_absolute_difference_in_changes_between_members_as_percent_of_their_mean_size": 5.2}, "B2GP-PLYP-D3(BJ) against ωB97M-V": {"on_each_member's_sign": {"agree": 3, "disagree": 0}, "on_each_pair's_order": {"agree": 3, "disagree": 0}, "mean_difference": -0.00667, "mean_absolute_difference_as_percent_of_the_mean_size": 0.1, "mean_absolute_difference_in_changes_between_members_as_percent_of_their_mean_size": 0.6}, "CCSD(T) against ωB97M-V": {"on_each_member's_sign": {"agree": 3, "disagree": 0}, "on_each_pair's_order": {"agree": 3, "disagree": 0}, "mean_difference": 0.0667, "mean_absolute_difference_as_percent_of_the_mean_size": 0.6, "mean_absolute_difference_in_changes_between_members_as_percent_of_their_mean_size": 4.6}}}, {"quantity": "the threshold at 0 K of dissociative attachment, with the electron on what remains, in eV", "methods_and_checks": ["A threshold is the least energy that an electron has to bring for the parts at rest, with no barrier or resonance calculated, and a negative one means that the step gives out energy. Single points in PySCF, in a triple-zeta basis with diffuse functions (quadruple zeta for CCSD(T)), on ωB97X-D3(BJ) structures, with a shared spin–orbit shift and, unless the value is vertical, zero-point energy. A member may never have been made. Each ion has the lowest form that any start reached. Other isomers weren't searched for, and may lie lower. Thresholds of attachment aren't checked against measurements."], "members": [{"member": "e⁻ + AlH2(vinyl) → AlH2⁻ + C2H3 (X = H)", "ωB97M-V": 2.86, "PBE0-D3(BJ)": 2.72, "r²SCAN-D4": 2.66, "B2GP-PLYP-D3(BJ)": 2.96, "CCSD(T)": 2.78}, {"member": "e⁻ + AlMe2(vinyl) → AlMe2⁻ + C2H3 (X = Me)", "ωB97M-V": 3.09, "PBE0-D3(BJ)": 2.97, "r²SCAN-D4": 2.9, "B2GP-PLYP-D3(BJ)": 3.1, "CCSD(T)": 2.97}, {"member": "e⁻ + Al(vinyl)Cl2 → AlCl2⁻ + C2H3 (X = Cl)", "ωB97M-V": 1.58, "PBE0-D3(BJ)": 1.54, "r²SCAN-D4": 1.54, "B2GP-PLYP-D3(BJ)": 1.67, "CCSD(T)": 1.6}], "agreement": {"margin": 0.05, "all methods": {"on_each_member's_sign": {"agree": 3, "disagree": 0}, "on_each_pair's_order": {"agree": 3, "disagree": 0}}, "PBE0-D3(BJ) against ωB97M-V": {"on_each_member's_sign": {"agree": 3, "disagree": 0}, "on_each_pair's_order": {"agree": 3, "disagree": 0}, "mean_difference": -0.1, "mean_absolute_difference_as_percent_of_the_mean_size": 4.0, "mean_absolute_difference_in_changes_between_members_as_percent_of_their_mean_size": 6.6}, "r²SCAN-D4 against ωB97M-V": {"on_each_member's_sign": {"agree": 3, "disagree": 0}, "on_each_pair's_order": {"agree": 3, "disagree": 0}, "mean_difference": -0.143, "mean_absolute_difference_as_percent_of_the_mean_size": 5.7, "mean_absolute_difference_in_changes_between_members_as_percent_of_their_mean_size": 10.6}, "B2GP-PLYP-D3(BJ) against ωB97M-V": {"on_each_member's_sign": {"agree": 3, "disagree": 0}, "on_each_pair's_order": {"agree": 3, "disagree": 0}, "mean_difference": 0.0667, "mean_absolute_difference_as_percent_of_the_mean_size": 2.7, "mean_absolute_difference_in_changes_between_members_as_percent_of_their_mean_size": 6.0}, "CCSD(T) against ωB97M-V": {"on_each_member's_sign": {"agree": 3, "disagree": 0}, "on_each_pair's_order": {"agree": 3, "disagree": 0}, "mean_difference": -0.06, "mean_absolute_difference_as_percent_of_the_mean_size": 2.9, "mean_absolute_difference_in_changes_between_members_as_percent_of_their_mean_size": 9.3}}}]}